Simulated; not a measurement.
{"formula": "Cs2V2O6·H2O", "space_group": "Pbcm", "property": "a calculation that gave no result", "of": {"calculation": "Bader's analysis"}, "method": {"name": "Bader's analysis, for the crystal as relaxed in r²SCAN", "program": "dft"}, "notes": ["The remaining notes are on the crystal's structure and ground state.", "In a chromate or an alkali metal's vanadate, the gap in r²SCAN can be too wide, as four were by 15 to 23% in our tests."], "structure": {"cell": {"a": 5.704, "b": 18.225, "c": 9.018}, "sites": [["Cs", "4d", 0.0811, 0.2009, 0.25], ["Cs", "4d", 0.0869, 0.4672, 0.25], ["V", "8e", 0.3941, 0.6619, 0.5627], ["O", "4c", 0.7087, 0.25, 0], ["O", "4d", 0.2916, 0.8493, 0.25], ["O", "4d", 0.3806, 0.0518, 0.25], ["O", "8e", 0.2815, 0.5976, 0.0443], ["O", "8e", 0.3202, 0.1589, 0.5562], ["H", "8e", 0.4781, 0.0656, 0.1654]], "relaxed_in": "r²SCAN", "starting_structure": "a measured one from the Crystallography Open Database"}, "ground_state": {"method": "r²SCAN", "program": "dft", "energy_above_hull_meV_per_atom": 1, "magnetic_order": "none"}, "notes_on_the_results": {"notes": ["The DFT code has no result, since this run didn't finish."]}, "run_times": {"this_calculation": ["r²SCAN single point with Bader charges, stopped by an error, 3 runs (52 atoms, 40 k-points): 2.1 to 6.8 min each on 16 vCPUs (AMD EPYC), summing to 12 min."]}}